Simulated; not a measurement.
{"formula": "AmTi2O6", "space_group": "C2/m", "property": "effective masses", "method": {"name": "r²SCAN without spin–orbit coupling or phonons, as the bare bands' conductivity masses, averaged over each edge's carriers at 300 K", "program": "The DFT code and BoltzTraP2 26.3.1"}, "notes": ["A carrier's mass is the harmonic mean over directions.", "The distance to the next band is the least at one k-point, among the states within 0.1 eV of the edge.", "The masses are averaged over magnetic domains.", "The moments are held in their order, which a real crystal may have lost at 300 K. Another order, even of nearly the same energy, can halve or double a heavy mass.", "In reality an actinide's 5f bands are much changed by spin–orbit coupling and by correlation, which are left out, so the figures for any edge that is made of them are only a rough guide.", "The remaining notes are on the crystal's structure and ground state.", "Nearly all the compounds of Am from which the hull is built are copies of like elements' compounds, so a missing competing phase is likelier than usual.", "A partly filled 5f shell has several states in r²SCAN, and a calculation can end in one that is up to 0.1 eV per atom above the lowest, with another gap and another ranking of the magnetic orders. In our tests against measurement, r²SCAN bound trivalent americium too weakly, by about 0.8 eV for each Am atom, and tetravalent by 0.4. So it can make americium divalent where it really isn't.", "r²SCAN puts the filled 5f levels of americium too high and the empty ones too low, so the real gap may be much wider than r²SCAN's, as it was by 1.5 to 2 eV in our tests of three dioxides.", "r²SCAN can choose the wrong magnetic order, or give one to a crystal that really has none."], "caution": "Some of these results are doubtful; see the notes after them.", "values": {"electron_mass_mₑ": 6.4, "electron_masses_by_direction_mₑ": {"along a": 3.3, "along b": 10, "normal to the ab plane": 16}, "electron_density_of_states_mass_mₑ": 6.7, "effective_density_of_conduction_states_at_300_K_per_cm3": 4.4e+20, "distance_to_the_next_conduction_band_of_its_spin_eV": 0.21, "hole_mass_mₑ": 7.7, "hole_masses_by_direction_mₑ": {"at 23° from the normal to the ab plane": 5.4, "along b": 6.5, "along [10−1]": 21}, "hole_density_of_states_mass_mₑ": 8.6, "effective_density_of_valence_states_at_300_K_per_cm3": 6.3e+20, "distance_to_the_next_valence_band_of_its_spin_eV": 0.26}, "structure": {"cell": {"a": 9.801, "b": 3.774, "c": 6.794, "beta": 118.65}, "sites": [["Am", "2a", 0, 0, 0], ["Ti", "4i", 0.18, 0, 0.615], ["O", "4i", 0.0229, 0, 0.6948], ["O", "4i", 0.2794, 0, 0.4028], ["O", "4i", 0.3504, 0, 0.8999]], "relaxed_in": "r²SCAN", "starting_structure": "a guess, made by putting other elements into another crystal's structure, with its cell estimated from like compounds, by learned potentials and a fit to DFT's volumes"}, "ground_state": {"method": "r²SCAN", "program": "dft", "energy_above_hull_meV_per_atom": 1, "magnetic_order": "antiferromagnetic"}, "notes_on_the_results": {"notes": ["The gap of these bands, 1.02 eV, is well under HSE06's, 2.68, so their edges may be other states than the real ones, or have other shapes.", "The magnetic cell is twice as large as the crystal's primitive cell. That folds the bands, so the next band can be the same one, brought from another wavevector.", "The remaining notes are on the crystal's structure and ground state.", "The ground state's moments on americium are the spins alone, without the orbital moments that spin–orbit coupling brings. The real moments on americium, and their order, may be quite different, or they may vanish."], "on_the_method": {"known_error": "We have no test on magnets or on bands as narrow as its electrons' and holes', whose masses depend strongly on the functional, and whose real carriers often hop as small polarons."}}, "run_times": {"this_property": ["r²SCAN single point with band energies, 4 runs (18 atoms, 200 k-points, spin-polarised): from 67 s (bands at 141 k-points) to 2.3 min (bands at 320 k-points) on 16 vCPUs (Intel Xeon), summing to 7.0 min.", "BoltzTraP2, band interpolation and Boltzmann transport (18 atoms, 10 bands, 411 irreducible k-points): 6 s on 4 vCPUs (AMD EPYC).", "Together these used 1.9 vCPU-hours."]}}